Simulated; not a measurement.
{"formula": "Fr2HCl", "space_group": "R-3m", "property": "refractive index and optical absorption", "method": {"name": "r²SCAN+rVV10 by independent particles, moved to HSE06's gap, without excitons, local fields, phonons or spin–orbit coupling", "program": "dft", "known_error": "In our tests on 54 crystals with direct gaps over 1.2 eV, it missed the refractive index measured below the gap by 3% on average, while Abbe numbers were about a quarter too high, and absorption near the edge was often only half the measured."}, "notes": ["The onsets share the error of HSE06's gap. In our tests on 150 semiconductors to which it gave 1 to 4 eV, HSE06 missed the measured gap by 0.3 eV on average, and was up to about 1 eV too narrow in ionic ones.", "Coordinates of k are in the reciprocal axes of the conventional cell.", "The remaining notes are on the crystal's structure and ground state.", "Nearly all the compounds of Fr from which the hull is built are copies of like elements' compounds, so a missing competing phase is likelier than usual.", "The gap in r²SCAN+rVV10 is typically 20 to 30% too narrow, by our tests."], "values": {"refractive_index_at_long_wavelengths": 1.69, "electronic_permittivity": 2.85, "refractive_index_at_589_nm": 1.73, "refractive_index_at_589_nm_by_polarisation": {"across c": 1.72, "along c": 1.73}, "birefringence_at_long_wavelengths": 0.004, "birefringence_at_589_nm": 0.006, "abbe_number": 25, "onset_of_direct_absorption_at_1_per_μm_eV": 4.03, "onset_above_band_gap_eV": 0.31, "onset_of_direct_absorption_at_10_per_μm_eV": 4.45, "direct_absorption_at_589_nm_per_μm": 0, "efficiency_of_an_ideal_solar_cell_0.5_μm_thick_by_direct_absorption_percent": 0.0}, "structure": {"cell": {"a": 4.742, "c": 23.7}, "sites": [["Fr", "6c", 0, 0, 0.2589], ["H", "3a", 0, 0, 0], ["Cl", "3b", 0, 0, 0.5]], "relaxed_in": "r²SCAN+rVV10", "starting_structure": "a guess, made by putting other elements into another crystal's structure, with its cell estimated from like compounds, by learned potentials and a fit to DFT's volumes"}, "ground_state": {"method": "r²SCAN+rVV10", "program": "dft", "energy_above_hull_meV_per_atom": 30, "magnetic_order": "none"}, "notes_on_the_results": {"notes": ["Every transition is moved up by 0.69 eV, which makes the least direct gap 3.98 eV, as in HSE06. The band gap in HSE06 is 3.72 eV, and without phonons nothing is absorbed between the two.", "The transition across r²SCAN+rVV10's least direct gap, at the zone-boundary point k = (0, 0, 1.5), is allowed: its Kane energy 2|p|²/m is 1.68 eV, as a mean over polarisations (0.00 across c and 5.1 along c).", "Some polarisation reaches 1 per μm at 3.99 eV, and at 4.32 eV all of them do, a spread of 0.34 eV. By axis, it is first reached at 4.32 eV across c and 3.99 eV along c.", "Up to 11 eV, the mean ε₂, smoothed by 0.1 eV, has peaks of 1.8 at 4.9 eV, 3.5 at 7.3 eV, 2.0 at 8.5 eV and 2.0 at 9.6 eV."]}, "run_times": {"this_property": ["HSE06 single point with band energies (4 atoms, 32 k-points, bands at 1 k-point): 6 s on 16 vCPUs (Intel Xeon).", "r²SCAN+rVV10 single point with independent-particle optics, 2 runs (4 atoms, 108 k-points): 11 s (1 k-point for the optics, 11 empty bands) and 47 s (27 empty bands, k·p interpolation between the k-points) on 4 vCPUs (Intel Xeon).", "Together these used 5.5 vCPU-minutes."]}}